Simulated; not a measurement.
{"formula": "Li3Cu4CrO8", "space_group": "C2/m", "property": "relaxed structure and formation energy", "method": {"name": "r²SCAN+U (U = 3 eV on Cu and 1 eV on Cr)", "program": "dft", "known_error": "On oxides, oxysalts and halides of mono- and divalent Cu in our tests, each left out of the fit of its elements' energies, it missed measured formation enthalpies by 0.02 eV per atom on average. Its competing phases and elements may have used any of our builds. Put on one zero, their energies agreed within 0.13 meV per atom in nine of ten, but about one magnetic run in fifty ended in another state."}, "notes": ["A learned potential took the relaxation's first steps, and DFT finished it. No distortion of lower symmetry was looked for, except any that an order of spins or orbitals brings, so the crystal may be unstable against one.", "The hull is built from a list of measured and predicted phases of these elements, in the same method. Most of those were relaxed by a learned potential and then loosely by DFT, which in a few left the potential's cell as it was.", "The energies of the metals with a U, and of O₂, F₂ and Cl₂, each have a shift that is fitted to measured formation enthalpies.", "The states at the Fermi level are averaged over about 0.1 eV.", "A label such as Li1 counts that element's sites, in the structure's order.", "The formation energy is relative to bcc Li, Cu's fitted energy, Cr's fitted energy and O₂'s fitted energy.", "Our list of phases has no other structure of this formula, so none was compared.", "r²SCAN+U can choose the wrong magnetic order, or give one to a crystal that really has none."], "caution": "Some of these results are doubtful; see the notes after them.", "structure": {"cell": {"a": 10.636, "b": 5.666, "c": 5.583, "beta": 119.7}, "sites": [["Li", "2a", 0, 0, 0], ["Li", "4f", 0.25, 0.25, 0.5], ["Cu", "2b", 0, 0.5, 0], ["Cu", "2c", 0, 0, 0.5], ["Cu", "4e", 0.25, 0.25, 0], ["Cr", "2d", 0, 0.5, 0.5], ["O", "4i", 0.2095, 0, 0.739], ["O", "4i", 0.2906, 0, 0.2643], ["O", "8j", 0.0227, 0.2681, 0.2675]], "relaxed_in": "r²SCAN+U (U = 3 eV on Cu and 1 eV on Cr)", "before_relaxation": {"source": "a calculated one from the Alexandria database", "space_group": "C2/m", "cell": {"a": 10.972, "b": 5.681, "c": 5.632, "beta": 119.04}, "sites": [["Li", "2a", 0, 0, 0], ["Li", "4f", 0.25, 0.25, 0.5], ["Cu", "2b", 0, 0.5, 0], ["Cu", "2c", 0, 0, 0.5], ["Cu", "4e", 0.25, 0.25, 0], ["Cr", "2d", 0, 0.5, 0.5], ["O", "4i", 0.2005, 0, 0.7406], ["O", "4i", 0.2886, 0, 0.2525], ["O", "8j", 0.0318, 0.2651, 0.2696]]}}, "values": {"formation_energy_eV_per_atom": -1.402, "energy_above_hull_meV_per_atom": 92, "band_gap_eV": 0.0, "states_at_fermi_level_per_eV_per_atom": 0.21, "unenhanced_sommerfeld_coefficient_mJ_per_K2_per_mol_of_atoms": 0.5, "density_g_per_cm3": 5.17, "volume_Å3_per_atom": 9.13, "magnetic_order": "ferrimagnetic", "kind_of_order_is_decided_in_this_method": false, "net_moment_μB_per_formula_unit": 3.0, "dimensions_of_bonding": 3, "is_polar": false, "nearest_neighbours_Å": {"Cu–O": 1.91, "Cr–O": 1.94, "Li–O": 2.06}, "neighbours": {"Li1": "6 O (4 at 2.06 and 2 at 2.69 Å) [LiO₆ octahedron, uneven bonds, angles 85 to 95°; 2 more O at 3.21 Å]", "Li2": "6 O (2 at 2.10, 2 at 2.12 and 2 at 2.13 Å) [LiO₆ octahedron, angles 80 to 100°]", "Cu1": "6 O (4 at 1.91 and 2 at 2.69 Å) [CuO₄ square, angles 87 to 93°]", "Cu2": "6 O (2 at 1.95 and 4 at 2.09 Å) [CuO₆ octahedron, angles 87 to 93°]", "Cu3": "6 O (2 at 1.92, 2 at 1.93 and 2 at 2.52 Å)", "Cr": "6 O (4 at 1.94 and 2 at 1.95 Å) [CrO₆ octahedron, angles 85 to 95°]", "O1": "4 Cu (2 at 1.92, 1 at 1.95 and 1 at 2.69 Å) and 2 Li at 2.13 Å", "O2": "2 Cu at 1.93 Å, 1 Cr at 1.95 Å and 3 Li (2 at 2.12 and 1 at 2.69 Å)", "O3": "3 Cu (1 at 1.91, 1 at 2.09 and 1 at 2.52 Å), 1 Cr at 1.94 Å and 2 Li at 2.06 and 2.10 Å"}, "shortest_distances_of_other_pairs_Å": {"Li–Cu": 2.79, "Cu–Cr": 2.79, "Li–Li": 2.83, "Cu–Cu": 2.83, "Li–Cr": 3.01}, "lowest_mixture_of_other_formulas": [{"formula": "CuO", "space_group": "C2/c", "share_of_atoms": 0.5, "formation_energy_eV_per_atom": -0.813, "structure_is_from": "the Materials Project"}, {"formula": "Li3CrO4", "space_group": "Pmn2_1", "share_of_atoms": 0.5, "formation_energy_eV_per_atom": -2.174, "structure_is_from": "the Materials Project"}], "energy_above_that_mixture_meV_per_atom": 92}, "notes_on_the_results": {"notes": ["Through its 6 O, Li1 shares edges with 4 Li and 8 Cu, and corners with 6 Cr. Through its 6 O, Li2 shares edges with 4 Li, 6 Cu and 2 Cr, and corners with 6 Cu. Through their 6 O, Cu1 and Cu2 each share edges with 6 Li, 4 Cu and 2 Cr, and corners with 6 Cu (Cu–O–Cu 167 to 172°). Through its 6 O, Cu3 shares edges with 4 Li, 6 Cu and 2 Cr, and corners with 6 Li. Through its 6 O, Cr shares edges with 4 Li and 8 Cu, and corners with 6 Li.", "The magnetic order is undecided, since the lowest states are too close to rank with confidence.", "Occupations of the d shells' natural orbitals, out of 1 for each spin, with U = 1 eV on Cr and 3 eV on Cu: Cu1, majority 1.00 × 3, 0.98, 0.89 and minority 1.00 × 3, 0.98, 0.48; Cu2, majority 1.00 × 3, 0.98 × 2 and minority 1.00 × 2, 0.99, 0.86, 0.44; Cu3, majority 1.00 × 3, 0.99, 0.92 and minority 1.00 × 3, 0.98, 0.41; Cr, majority 0.98, 0.93, 0.61, 0.39, 0.36 and minority 0.30 × 2, 0.15, 0.12 × 2.", "The electrons with a U may settle in several states, and this is the lowest that a search found in this cell.", "The crystal comes out as a metal with its U, which suits insulators: a U favours moments, and an order of charges or orbitals that would open a gap can be missed."]}, "run_times": {"relaxation_and_ground_state": ["The learned potential PET-OMat, first guess at the structure, which DFT may not use (16 atoms): 13 s on 4 vCPUs (Intel Xeon).", "r²SCAN+U single point, 14 runs (16 atoms): from 17 s (32 k-points, spin-polarised, light settings) to 71 s (64 k-points, spin-polarised) on 4 vCPUs (Intel Xeon), summing to 7.5 min.", "r²SCAN+U single point, 34 runs (spin-polarised): from 8 s (16 atoms, 128 k-points, light settings) to 4.9 min (32 atoms, 350 k-points) on 16 vCPUs (Intel Xeon), summing to 23 min.", "r²SCAN+U search for the lowest filling of the orbitals, 2 runs (16 atoms, 16 k-points, spin-polarised, light settings): 26 to 35 s each on 4 vCPUs (Intel Xeon).", "r²SCAN+U relaxation, 7 runs (spin-polarised): from 58 s (16 atoms, 700 k-points, 5 steps) to 3.5 min (32 atoms, 128 k-points, 7 steps) on 16 vCPUs (Intel Xeon), summing to 14 min.", "r²SCAN+U single point, 4 runs (spin-polarised): from 30 s (16 atoms, 128 k-points, light settings) to 1.9 min (16 atoms, 700 k-points) on 16 vCPUs (Intel Xeon), summing to 5.1 min.", "r²SCAN+U single point with band energies, 2 runs (16 atoms, 700 k-points, spin-polarised): 61 s (bands at 37 k-points) and 75 s (bands at 398 k-points) on 16 vCPUs (Intel Xeon).", "Together these used 12 vCPU-hours."]}}